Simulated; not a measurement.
{"formula": "Y2Sc4Si3O2", "space_group": "I4/mmm", "property": "magnetic ground state among collinear orders", "method": {"name": "r²SCAN", "program": "dft", "known_error": "On metals with no moment on V to Ni or in an f shell in our tests, it told rightly whether a magnet has a net moment or is an antiferromagnet in 4 of 7, gave moments to 7 of 18 that have no magnetic order, and made weak magnets' moments several times too large. Its competing phases and elements may have used any of our builds. Put on one zero, their energies agreed within 0.13 meV per atom in nine of ten, but about one magnetic run in fifty ended in another state."}, "notes": ["The moments are spins alone, and a site's is that within a sphere whose radius is about 0.4 of its atom's shortest bond.", "The polarisation is averaged over about 0.1 eV."], "caution": "Some of these results are doubtful; see the notes after them.", "structure": {"cell": {"a": 4.245, "c": 22.731}, "sites": [["Y", "4e", 0, 0, 0.3047], ["Sc", "8g", 0, 0.5, 0.0786], ["Si", "2a", 0, 0, 0], ["Si", "4e", 0, 0, 0.1705], ["O", "4e", 0, 0, 0.4102]], "relaxed_in": "r²SCAN", "starting_structure": "a calculated one from the Alexandria database"}, "values": {"magnetic_order": "ferromagnetic", "kind_of_order_is_decided_in_this_method": false, "net_moment_μB_per_formula_unit": 0.8, "magnetisation_T": 0.046, "site_moments_μB": {"Y": 0.06, "Sc": 0.04}, "spin_polarisation_at_fermi_level_percent": 7, "list_of_orders": [{"order": "parallel spins", "energy_meV_per_magnetic_atom": 0}, {"order": "no moments", "energy_meV_per_magnetic_atom": 2.3}]}, "ground_state": {"method": "r²SCAN", "program": "dft", "energy_above_hull_meV_per_atom": 23}, "notes_on_the_results": {"notes": ["By their coarse meshes of k-points, the list's energies can be several meV off.", "The magnetic order is undecided, since no order with opposed spins was tried. The values are for parallel spins. The pairs that O bridges at over 140° are Sc–O–Sc at 4.25 Å (166°). DFT often gives a metal weak moments that the real one lacks, so this one's may not be real.", "This is the lowest state found from two collinear starts. The list's distances and energies, per Y or Sc atom, are from rougher runs with fewer k-points, on the structure relaxed from parallel spins. With the two compared states relaxed and with the full k-points, the best other state lies 0.2 meV per Y or Sc atom higher."]}}